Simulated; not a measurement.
{"subject": "A step of wet etching: the Si–O bond of Si(OSiH₃)(OH)₂–OSiH₃, attacked in water by H₃O⁺ (hydrolysis), with no further water molecules", "context": "The cluster is a free molecule that stands for one site of SiO₂, with no lattice to hold it. The etchant is met in acid baths. Clusters and etchants are crossed systematically, so this needn't be a workable etch, and one step's rate isn't a film's etch rate.", "cluster_smiles": "O[Si:1](O)(O[SiH3])[O:2][SiH3]", "etchant_smiles": "[OH3+:3]", "numbered_atoms": "1 is the centre, 2 leaves it, and 3 or an atom like it attacks. Protons on N, O, S and halogens are free to move, so the names are of the starting forms.", "total_charge": 1, "method": {"search": "A learned potential (OrbMol-v2), with a correction for the solvent that we fitted to DFT, searched at random for the complexes, intermediates and saddles, with protons passing directly or by way of the other molecules. It kept only paths on which the named etchant breaks the named bond, though a water may bind the centre too, and which leave the cluster's other bonds whole. So an attack by another of the molecules, on another bond or on a capping group may be faster. Most of that search ran on a quicker network that we taught to copy the potential, which then refined the lowest. All structures are closed shells, so no path by way of radicals, or of the solid's own electrons and holes, was searched.", "structures_and_vibrations": "B3LYP-D4 in PySCF, in a C-PCM continuum of water with SMD's radii (but at least 2 Å for metals), then converged the lowest candidates, followed each saddle downhill to both its ends by relaxations in short steps, and gave the vibrations, by differences of its forces. Its basis is def2-SVP on H to F, and def2-TZVP on heavier atoms without the main groups' f functions, with diffuse functions on N, chalcogens and halogens. Every structure, vibration and energy here is from DFT or beyond. ", "energies": "Final energies are single points by PySCF, in the def2-TZVPD basis with density fitting, in SMD's continuum of water at 25 °C, with SMD18's radii for Br and I and at least 2 Å for each metal. Elements past Kr have def2's scalar-relativistic core potentials, and there is no other relativity, no spin–orbit coupling and no counterpoise correction. The second continuum is C-PCM, with 1.2 times the van der Waals radii (1.32 Å for H, and at least 2.4 Å for metals) and no surface tensions. The values in a vacuum are on the same structures. There most ions with two or more negative charges don't bind their last electrons, which only the basis holds in. CCSD(T) is a composite estimate of its basis limit in a vacuum, with ωB97M-V's solvation energy added: Hartree–Fock in quadruple zeta, MP2's correlation extrapolated from triple and quadruple zeta (both by PySCF), and Psi4's DLPNO-CCSD(T) less its local MP2 in triple zeta, with its normal cut-offs, but for a tight one on pairs and looser ones on triples. The bases are jun-cc-pV(n+d)Z for H, B to F and Al to Cl, cc-pwCVnZ for the d block, and aug-cc-pwCVnZ less its highest diffuse shell for the heavier p block, with core potentials from Cu on. The d block's outer cores and the heavier p block's d shells are correlated, and other cores are frozen. On 14 small reactions of ours, the local approximation was 0.014 eV (0.6% of their mean size) from canonical CCSD(T) on average, and at most 0.04 eV (3%), and bound every complex a little too weakly.", "charges_and_bond_orders": "Charges, Wiberg's bond orders (both in intrinsic atomic orbitals) and frontier levels are ωB97M-V's in SMD. Atoms are numbered by their lines in that point's own structure, and angles are in degrees.", "free_energies": "A free energy adds to each method's energy the zero-point and thermal terms of a rigid rotor and harmonic oscillator, with Grimme's free-rotor entropy for soft modes, at 1 mol/L. Each state is the lowest arrangement that was found for it, with no symmetry number or entropy of conformers, so values are for one bond. Changes of conformer and of hydrogen bonds, the moves of protons away from an intermediate's centre or within the reactants' and products' complexes, and a metal's uptake of water are all taken to be fast.", "barriers_and_rates": "The barrier is the largest rise in free energy along the path, from the separate reactants, their complex, or any intermediate that is reached before that rise's top. B3LYP-D4, with estimated thermal terms, judges which minima off the path are so reached. But where such a minimum seemed deep enough to raise the barrier, and its way in lay within about 30 kJ/mol of that top, ωB97M-V at 25 °C settles it for all methods. Every method's barrier is along the path that is lowest by ωB97M-V, which needn't be its own lowest. Rates are Eyring's, with no tunnelling or recrossing. The continuum is that of pure water at 25 °C at every temperature, which is a rough stand-in for a hot or concentrated bath, and its own entropy is counted in the energy. Bringing molecules together costs a gas's entropy here, so a barrier from the separate reactants probably grows too fast with temperature, by roughly 15 kJ/mol in 100 K, and these rates give no reliable activation energy."}, "known_errors": "These calculations missed their check against measurements, in every method. On 31 measured rates of molecules in water, ωB97M-V's barriers are 13 kJ/mol (17%) off on average, which is over a hundredfold in rate. It orders 49 of 53 clearly different pairs of molecules' rates rightly, but its differences are about as far off as the measured ones are large. Against 19 etch rates of Si, Ge and their compounds, each taken as one site's barrier, it's 27 kJ/mol (30%) off, and orders only 16 of 21 clear pairs rightly, so it doesn't predict selectivities. Its 22 activation energies are 30 kJ/mol (51%) too low on average. No molecule tested an oxidation, fluoride's attack on Si, or any bond of Si or Ge but Si–O, and nothing tested HfO₂, ZrO₂, a low-k film or any III–V compound but AlN. For Si–O bonds, ωB97M-V's barriers are 13 kJ/mol (19%) too high on average for four methylsiloxanes with H₃O⁺ and OH⁻, but 30 (30%) too low against six etch rates of silica. The continuum alone hydrates a small ion too weakly, so with few waters the separate reactants lie too high, by tens of kJ/mol where there are none, and the levels above them are too low. The barrier can still be much higher, with so little water to carry a proton or hydrate the group that leaves. Water's own path also runs in such a bath, so a barrier above water's doesn't mean that this etchant slows the step. In our own tests, three new searches in place of the one, with an earlier and less thorough way of following them up, moved 102 barriers by 4 kJ/mol (6%) on average, 13 of them by over 10, and by at most 26. Converging and vibrating the structures again in a triple-zeta basis on every atom moved 21 smaller cases' barriers by 1.2 kJ/mol (1.4%) on average, and by at most 4. The forces leave out the grid's response. Adding it, on a finer grid, moved 34 structures' free energies by 0.3 kJ/mol on average (0.4% of a typical barrier), and by at most 3.", "separate_reactants": {"about": "The zero of every level is the cluster alone at 1 mol/L, and the etchant together with its waters at 1 mol/L, each in the continuum.", "cluster": {"centre": "Si2", "centre's_charge": 1.96, "centre's_neighbours": [{"atoms": "Si2–O6", "group": "O(Si), which leaves", "length_ang": 1.619, "bond_order": 0.73, "charge": -1.02, "hydrogen_bonds_accepted": 0}, {"atoms": "Si2–O1", "group": "OH", "length_ang": 1.633, "bond_order": 0.76, "charge": -0.91, "hydrogen_bonds_accepted": 0, "angle_from_the_leaving_atom": 105}, {"atoms": "Si2–O3", "group": "OH", "length_ang": 1.636, "bond_order": 0.75, "charge": -0.91, "hydrogen_bonds_accepted": 0, "angle_from_the_leaving_atom": 112}, {"atoms": "Si2–O4", "group": "O(Si)", "length_ang": 1.619, "bond_order": 0.72, "charge": -1.02, "hydrogen_bonds_accepted": 0, "angle_from_the_leaving_atom": 111}], "highest_filled_eV": -11.099, "lowest_empty_eV": 0.637, "imaginary_modes_counted_as_real_per_cm": ["16i"]}, "etchant_with_its_waters": {"molecules": "H₃O⁺", "highest_filled_eV": -15.674}}, "mechanism": "associative: the centre takes a new group, and the bond breaks afterwards", "lowest_path_found": [{"point": "the reactants' complex", "molecules": "Si₃H₈O₄ + H₃O⁺", "free_energy_at_25_C_kJ_per_mol": {"ωB97M-V": 0.5, "PBE0-D3(BJ)": -7.3, "r²SCAN-D4": -4.5, "LC-ωPBE-D3(BJ)": -3.1, "CCSD(T)": 2.3, "ωB97M-V in C-PCM": -9.2}, "energy_without_thermal_terms_by_ωB97M-V_kJ_per_mol": -36.5, "centre": "Si2", "centre's_charge": 1.98, "centre's_neighbours": [{"atoms": "Si2–O6", "group": "O(Si), which leaves", "length_ang": 1.608, "bond_order": 0.75, "charge": -1.02, "hydrogen_bonds_accepted": 0}, {"atoms": "Si2–O1", "group": "OH", "length_ang": 1.625, "bond_order": 0.78, "charge": -0.9, "hydrogen_bonds_accepted": 0, "angle_from_the_leaving_atom": 113}, {"atoms": "Si2–O3", "group": "OH", "length_ang": 1.662, "bond_order": 0.66, "charge": -0.83, "hydrogen_bonds_accepted": 1, "angle_from_the_leaving_atom": 104}, {"atoms": "Si2–O4", "group": "O(Si)", "length_ang": 1.607, "bond_order": 0.75, "charge": -1.02, "hydrogen_bonds_accepted": 0, "angle_from_the_leaving_atom": 113}], "imaginary_modes_counted_as_real_per_cm": ["8i"]}, {"point": "saddle 1", "what": "Between the two ends of its descents, Si2–O8 forms.", "unstable_mode_per_cm": "121i", "that_mode_mostly_changes": ["Si2–O8"], "free_energy_at_25_C_kJ_per_mol": {"ωB97M-V": 74.5, "PBE0-D3(BJ)": 77.6, "r²SCAN-D4": 79.4, "LC-ωPBE-D3(BJ)": 77.5, "CCSD(T)": 78.4, "ωB97M-V in C-PCM": 48.7}, "energy_without_thermal_terms_by_ωB97M-V_kJ_per_mol": 35.4, "centre": "Si2", "centre's_charge": 1.96, "centre's_neighbours": [{"atoms": "Si2–O6", "group": "OH(Si), which leaves", "length_ang": 1.77, "bond_order": 0.48, "charge": -0.8, "hydrogen_bonds_accepted": 0}, {"atoms": "Si2–O1", "group": "OH", "length_ang": 1.61, "bond_order": 0.81, "charge": -0.89, "hydrogen_bonds_accepted": 0, "angle_from_the_leaving_atom": 105}, {"atoms": "Si2–O3", "group": "OH", "length_ang": 1.613, "bond_order": 0.79, "charge": -0.89, "hydrogen_bonds_accepted": 0, "angle_from_the_leaving_atom": 94}, {"atoms": "Si2–O4", "group": "O(Si)", "length_ang": 1.592, "bond_order": 0.79, "charge": -1.01, "hydrogen_bonds_accepted": 0, "angle_from_the_leaving_atom": 102}, {"atoms": "Si2–O8", "group": "OH₂", "length_ang": 2.696, "bond_order": 0.08, "charge": -0.76, "hydrogen_bonds_accepted": 0, "angle_from_the_leaving_atom": 169}]}, {"point": "intermediate 1", "what": "an adduct", "molecules": "Si₃H₁₁O₅⁺", "free_energy_at_25_C_kJ_per_mol": {"ωB97M-V": 52.1, "PBE0-D3(BJ)": 53.6, "r²SCAN-D4": 55.9, "LC-ωPBE-D3(BJ)": 51.1, "CCSD(T)": 57.0, "ωB97M-V in C-PCM": 33.2}, "energy_without_thermal_terms_by_ωB97M-V_kJ_per_mol": 3.1, "centre": "Si2", "centre's_charge": 1.92, "centre's_neighbours": [{"atoms": "Si2–O6", "group": "OH(Si), which leaves", "length_ang": 1.919, "bond_order": 0.38, "charge": -0.8, "hydrogen_bonds_accepted": 0}, {"atoms": "Si2–O1", "group": "OH", "length_ang": 1.634, "bond_order": 0.77, "charge": -0.9, "hydrogen_bonds_accepted": 0, "angle_from_the_leaving_atom": 93}, {"atoms": "Si2–O3", "group": "OH", "length_ang": 1.634, "bond_order": 0.77, "charge": -0.9, "hydrogen_bonds_accepted": 0, "angle_from_the_leaving_atom": 93}, {"atoms": "Si2–O4", "group": "O(Si)", "length_ang": 1.625, "bond_order": 0.7, "charge": -1.01, "hydrogen_bonds_accepted": 0, "angle_from_the_leaving_atom": 86}, {"atoms": "Si2–O8", "group": "OH₂", "length_ang": 1.896, "bond_order": 0.39, "charge": -0.66, "hydrogen_bonds_accepted": 0, "angle_from_the_leaving_atom": 179}]}, {"point": "saddle 2", "what": "Between the two ends of its descents, Si2–O6 breaks.", "unstable_mode_per_cm": "129i", "that_mode_mostly_changes": ["Si2–O6"], "free_energy_at_25_C_kJ_per_mol": {"ωB97M-V": 64.4, "PBE0-D3(BJ)": 66.8, "r²SCAN-D4": 67.4, "LC-ωPBE-D3(BJ)": 65.9, "CCSD(T)": 71.0, "ωB97M-V in C-PCM": 46.3}, "energy_without_thermal_terms_by_ωB97M-V_kJ_per_mol": 20.6, "centre": "Si2", "centre's_charge": 1.95, "centre's_neighbours": [{"atoms": "Si2–O6", "group": "OH(Si), which leaves", "length_ang": 2.361, "bond_order": 0.17, "charge": -0.85, "hydrogen_bonds_accepted": 0}, {"atoms": "Si2–O1", "group": "OH", "length_ang": 1.619, "bond_order": 0.77, "charge": -0.89, "hydrogen_bonds_accepted": 0, "angle_from_the_leaving_atom": 82}, {"atoms": "Si2–O3", "group": "OH", "length_ang": 1.616, "bond_order": 0.8, "charge": -0.89, "hydrogen_bonds_accepted": 0, "angle_from_the_leaving_atom": 84}, {"atoms": "Si2–O4", "group": "O(Si)", "length_ang": 1.597, "bond_order": 0.78, "charge": -1.01, "hydrogen_bonds_accepted": 0, "angle_from_the_leaving_atom": 85}, {"atoms": "Si2–O8", "group": "OH₂", "length_ang": 1.807, "bond_order": 0.45, "charge": -0.66, "hydrogen_bonds_accepted": 0, "angle_from_the_leaving_atom": 175}], "other_imaginary_modes_counted_as_real_per_cm": ["22i"]}, {"point": "the products' complex", "molecules": "Si₂H₆O₄ + SiH₅O⁺", "free_energy_at_25_C_kJ_per_mol": {"ωB97M-V": 39.0, "PBE0-D3(BJ)": 30.9, "r²SCAN-D4": 34.8, "LC-ωPBE-D3(BJ)": 34.0, "CCSD(T)": 43.0, "ωB97M-V in C-PCM": 19.9}, "energy_without_thermal_terms_by_ωB97M-V_kJ_per_mol": 0.9, "centre": "Si2", "centre's_charge": 1.98, "centre's_neighbours": [{"atoms": "Si2–O6", "group": "OH₂(Si), which leaves", "length_ang": 3.616, "bond_order": 0, "charge": -0.71, "hydrogen_bonds_accepted": 0}, {"atoms": "Si2–O1", "group": "OH", "length_ang": 1.621, "bond_order": 0.78, "charge": -0.9, "hydrogen_bonds_accepted": 0}, {"atoms": "Si2–O3", "group": "OH", "length_ang": 1.621, "bond_order": 0.79, "charge": -0.9, "hydrogen_bonds_accepted": 0}, {"atoms": "Si2–O4", "group": "O(Si)", "length_ang": 1.611, "bond_order": 0.74, "charge": -1.02, "hydrogen_bonds_accepted": 0}, {"atoms": "Si2–O8", "group": "OH", "length_ang": 1.669, "bond_order": 0.64, "charge": -0.81, "hydrogen_bonds_accepted": 1}]}], "barrier": {"at_25_C_kJ_per_mol": {"ωB97M-V": 74.5, "PBE0-D3(BJ)": 84.9, "r²SCAN-D4": 84.0, "LC-ωPBE-D3(BJ)": 80.5, "CCSD(T)": 78.4, "ωB97M-V in C-PCM": 57.9}, "range_over_the_methods_kJ_per_mol": 27.0, "that_range_as_percent_of_ωB97M-V's_barrier": 36, "by_ωB97M-V_it_runs": "from the separate reactants to saddle 1", "its_parts_by_ωB97M-V_kJ_per_mol": {"energy_in_a_vacuum": -153.4, "the_continuum": 188.8, "zero_point_energy": 1.5, "thermal_enthalpy": -0.1, "minus_T_times_entropy": 37.7}, "the_same_rise_by_the_structures'_B3LYP-D4_kJ_per_mol": 75.1}, "rates": [{"celsius": 25, "barrier_by_ωB97M-V_kJ_per_mol": 74.5, "log10_of_the_rate_per_second_with_1_mol_per_L_of_etchant": {"ωB97M-V": -0.3, "PBE0-D3(BJ)": -2.1, "r²SCAN-D4": -1.9, "LC-ωPBE-D3(BJ)": -1.3, "CCSD(T)": -0.9, "ωB97M-V in C-PCM": 2.6}, "log10_of_the_dilute_rate_constant_from_the_separate_reactants_by_ωB97M-V_L_per_mol_s": -0.3}, {"celsius": 80, "barrier_by_ωB97M-V_kJ_per_mol": 81.1, "log10_of_the_rate_per_second_with_1_mol_per_L_of_etchant": {"ωB97M-V": 0.9, "PBE0-D3(BJ)": 0.3, "r²SCAN-D4": 0.1, "LC-ωPBE-D3(BJ)": 0.4, "CCSD(T)": 0.3, "ωB97M-V in C-PCM": 4.2}}, {"celsius": 160, "barrier_by_ωB97M-V_kJ_per_mol": 90.5, "log10_of_the_rate_per_second_with_1_mol_per_L_of_etchant": {"ωB97M-V": 2.0, "PBE0-D3(BJ)": 1.7, "r²SCAN-D4": 1.4, "LC-ωPBE-D3(BJ)": 1.7, "CCSD(T)": 1.6, "ωB97M-V in C-PCM": 5.1}}], "net_reaction": {"about": "That bond's reaction with the neutral reagent, between separate molecules in the continuum with no explicit water, each at 1 mol/L but for water, which is pure. Against eight measured equilibria, ωB97M-V's net reactions are 28 kJ/mol (109%) too favourable for the four in which HF replaces a borate's OH, and 6 (47%) off on average for the rest.", "smiles": "O + O[Si](O)(O[SiH3])O[SiH3] >> O[SiH3] + O[Si](O)(O)O[SiH3]", "free_energy_at_25_C_kJ_per_mol": {"ωB97M-V": 6.2, "PBE0-D3(BJ)": 7.0, "r²SCAN-D4": 5.2, "LC-ωPBE-D3(BJ)": 8.9, "CCSD(T)": 8.4, "ωB97M-V in C-PCM": 6.6}, "energy_without_thermal_terms_by_ωB97M-V_kJ_per_mol": 19.2}, "other_saddles_or_held_points": {"about": "These are the structures' own B3LYP-D4 energies, with no thermal terms, above the reactants' complex. None is on the paths above.", "list": [{"between": ["the reactants' complex", "an adduct"], "is_a_saddle": true, "energy_kJ_per_mol": 81.7, "changing_bonds_ang": ["Si–O 2.81"]}]}, "starts_in_the_search": 11268, "series": ["Si–OSiH₃, with OH or OSiH₃ on the centre, in which what changes is the number of OSiH₃ groups on the centre", "Si(OSiH₃)–OSiH₃, with OH or F on the centre, in which what changes is the number of F groups on the centre", "Si(OSiH₃)(OH)₂–OSiH₃ with each etchant"], "structures_ang": {"the separate cluster": ["O -2.441 0.734 0.450", "Si -0.810 0.674 0.385", "O -0.113 2.071 0.872", "O -0.294 0.429 -1.129", "Si 0.935 0.482 -2.228", "O -0.396 -0.566 1.340", "Si 0.429 -1.984 1.510", "H -2.897 1.464 0.005", "H -0.295 2.407 1.763", "H 0.892 1.777 -2.947", "H 2.237 0.339 -1.533", "H 0.745 -0.633 -3.183", "H 1.373 -1.848 2.644", "H 1.174 -2.278 0.263", "H -0.540 -3.069 1.789"], "the reactants' complex": ["O -2.260 -0.552 0.924", "Si -0.890 -0.132 0.157", "O -0.967 1.437 -0.386", "O -0.725 -1.122 -1.098", "Si -0.891 -2.583 -1.850", "O 0.392 -0.138 1.127", "Si 2.005 -0.366 1.404", "O 0.697 3.243 0.036", "H -2.538 -0.079 1.723", "H -1.693 1.723 -0.965", "H -0.081 -3.596 -1.135", "H -2.318 -2.981 -1.843", "H -0.408 -2.429 -3.240", "H 2.181 -0.635 2.848", "H 2.736 0.865 1.020", "H 2.487 -1.513 0.602", "H 1.595 2.912 -0.167", "H -0.006 2.471 -0.142", "H 0.683 3.474 0.986"], "saddle 1": ["O -0.633 1.913 0.131", "Si -0.186 0.369 0.229", "O 1.022 -0.064 1.207", "O -0.375 -0.361 -1.173", "Si -0.010 -0.450 -2.792", "O -1.423 -0.402 1.232", "Si -1.191 -1.437 2.656", "O 2.024 1.296 -1.007", "H -0.566 2.505 0.897", "H -2.354 -0.261 0.956", "H -0.124 0.892 -3.403", "H 1.356 -0.991 -2.957", "H -1.001 -1.372 -3.389", "H -0.332 -2.541 2.207", "H -2.575 -1.840 2.953", "H -0.589 -0.580 3.687", "H 2.236 2.242 -0.986", "H 1.915 0.214 0.939", "H 2.806 0.868 -1.388"], "intermediate 1": ["O -0.626 -0.623 2.071", "Si -0.546 0.320 0.738", "O -0.881 1.919 0.802", "O -0.174 -0.352 -0.694", "Si -0.802 -1.113 -2.026", "O 1.339 0.612 0.948", "Si 2.545 0.157 -0.208", "O -2.403 0.011 0.512", "H 0.202 -0.902 2.488", "H -0.146 2.548 0.753", "H -1.759 -0.215 -2.710", "H 0.342 -1.417 -2.913", "H -1.480 -2.362 -1.613", "H 3.798 0.600 0.437", "H 2.288 0.890 -1.458", "H 2.503 -1.304 -0.371", "H 1.647 1.044 1.767", "H -2.989 0.770 0.338", "H -2.857 -0.583 1.138"], "saddle 2": ["O -0.557 0.849 1.380", "Si -1.062 -0.271 0.326", "O -2.116 0.110 -0.838", "O -0.072 -1.521 0.225", "Si 1.447 -2.076 -0.152", "O 0.513 0.801 -1.070", "Si 1.403 2.151 -0.594", "O -2.329 -1.155 1.264", "H -1.173 1.505 1.741", "H -1.849 0.746 -1.519", "H 1.535 -3.450 0.385", "H 1.614 -2.087 -1.622", "H 2.465 -1.209 0.480", "H 0.480 3.250 -0.241", "H 2.236 1.772 0.564", "H 2.250 2.538 -1.746", "H 0.536 0.545 -2.007", "H -2.092 -1.699 2.039", "H -3.231 -0.799 1.385"], "the products' complex": ["O 2.140 -0.614 1.867", "Si 0.598 -0.176 1.629", "O 0.128 0.346 3.089", "O 0.374 0.873 0.427", "Si 0.402 2.434 -0.131", "O -1.351 -1.505 -1.112", "Si -0.514 -0.811 -2.466", "O -0.328 -1.463 1.107", "H 2.669 -0.957 1.130", "H -0.783 0.643 3.234", "H 0.950 3.322 0.920", "H 1.257 2.472 -1.338", "H -0.982 2.830 -0.470", "H -0.884 0.613 -2.548", "H 0.896 -1.030 -2.110", "H -0.969 -1.581 -3.636", "H -2.325 -1.577 -1.077", "H -0.930 -1.514 -0.108", "H -0.348 -2.304 1.592"]}, "run_times": ["search by a learned potential (OrbMol-v2) plus a model of solvation, 3 runs (12 to 19 atoms): 74 to 1,140 s each on 16 vCPUs (AMD EPYC).", "convergence of saddles, with the descents to their ends, by B3LYP-D4 in C-PCM water, in PySCF, 3 runs (19 atoms): 287 to 654 s each on 8 vCPUs (AMD EPYC, Intel Xeon).", "relaxation of the lowest candidates by B3LYP-D4 in C-PCM water, in PySCF, 4 runs (19 atoms): 204 to 581 s each on 8 vCPUs (AMD EPYC, Intel Xeon).", "vibrations by B3LYP-D4 in C-PCM water, in PySCF, 6 runs (15 to 19 atoms): 145 to 415 s each on 16 vCPUs (AMD EPYC, Intel Xeon).", "relaxation of the lowest candidates by B3LYP-D4 in C-PCM water, in PySCF, 5 runs (3 to 15 atoms): 15 to 315 s each on 4 vCPUs (AMD EPYC, Intel Xeon).", "search by a learned potential (OrbMol-v2) plus a model of solvation, 3 runs (3 to 6 atoms): 10 to 19 s each on 4 vCPUs (AMD EPYC).", "vibrations by B3LYP-D4 in C-PCM water, in PySCF, 4 runs (3 to 12 atoms): 7 to 177 s each on 4 vCPUs (AMD EPYC, Intel Xeon).", "def2-TZVPD single points in PySCF, in four functionals in SMD water, and in ωB97M-V also in C-PCM and a vacuum, 10 runs (3 to 19 atoms): 18 to 529 s each on 4 vCPUs (AMD EPYC, Intel Xeon)."]}